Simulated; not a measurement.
{"formula": "La6GeAs2Se3", "space_group": "C2/m", "property": "optical response and colour of a metal", "method": {"name": "r²SCAN+rVV10", "program": "dft", "known_error": "In our tests on 21 metals, its reflectance near 633 nm missed the measured one by 4 percentage points in the median, but by 19 to 28 in copper, TiN and AuAl₂, and in an earlier test by 38 in VN."}, "notes": ["The spectrum is that of independent particles, without local fields or spin–orbit coupling. The free electrons' damping isn't calculated, but taken as 0.1 eV. The transitions between bands are smeared by 0.1 eV, and their lifetimes, which would smooth peaks and dips, are left out.", "A reflectance is a flat surface's at normal incidence, and the colour is that of its mirror reflection in daylight. They and ε are means over polarisations. The film is free-standing and has that mean ε, and the sunlight is AM1.5G. The sphere is far smaller than the wavelength, and a value for a range is a mean over photon energy.", "r²SCAN+rVV10 misplaces the f levels of La, so the transitions from or to them are unreliable.", "The lowest plasmon is taken as the first energy at which ε₁ rises through zero with an ε₂ under 2, or under 5 if that zero is sharp. The strongest peak of energy loss can lie far higher."], "structure": {"cell": {"a": 18.962, "b": 4.347, "c": 8.706, "beta": 103.35}, "sites": [["La", "4i", 0.1637, 0, 0.087], ["La", "4i", 0.1684, 0, 0.5783], ["La", "4i", 0.4984, 0, 0.7565], ["Ge", "2a", 0, 0, 0], ["As", "4i", 0.3325, 0, 0.6652], ["Se", "2c", 0, 0, 0.5], ["Se", "4i", 0.3326, 0, 0.1675]], "relaxed_in": "r²SCAN+rVV10", "starting_structure": "a calculated one from the Alexandria database"}, "values": {"unscreened_plasma_energy_of_free_electrons_eV": 3.59, "least_unscreened_plasma_energy_over_polarisations_eV": 3.53, "polarisation_of_plasmon_and_onset": "none, as they are those of the mean ε", "lowest_plasmon_eV": 1.07, "interband_onset_eV": null, "width_of_clear_window_above_plasmon_eV": 0.0, "reflectance_percent": {"450 nm": 30, "550 nm": 26, "633 nm": 24, "650 nm": 24}, "permittivity_at_633_nm": {"ε1": 5.6, "ε2": 4.6}, "interband_ε2": {"0.5 eV": 1.4, "0.75 eV": 0.83, "1 eV": 1.3, "1.25 eV": 3.3, "1.5 eV": 4.7, "2 eV": 4.3, "3 eV": 7.2, "5 eV": 7.9}, "colour_CIELAB": {"L*": 58, "a*": -3, "b*": -6, "C*": 7}, "sunlight_absorbed_by_an_opaque_piece_percent": 67, "daylight_through_a_10_nm_film_percent": 58, "width_of_hyperbolic_range_eV": 0.0, "absorption_of_a_small_sphere_in_water_um2_per_um3": {"400 to 700 nm": 11, "700 to 1350 nm": 13}, "mean_interband_ε2_from_800_to_2500_nm": 2.2}, "ground_state": {"method": "r²SCAN+rVV10", "program": "dft", "energy_above_hull_meV_per_atom": 6, "magnetic_order": "none"}, "notes_on_the_results": {"notes": ["The free electrons' plasma energy is 3.59 eV (3.7 along b, 3.6 at 37° from c and 3.5 at 24° from a). With the transitions between bands, the lowest plasmon lies at 1.07 eV, where the mean ε₁ rises through zero and ε₂, with the free electrons' part, is 2.6. With such a loss a zero counts only if its width is under a fifth of its energy, and this one's width is 0.20 eV, which depends on the assumed damping.", "Up to 8 eV, the mean ε₂ of the transitions between bands has local peaks of 7.2 at 2.9 eV, 8.7 at 4.1 eV, 8.8 at 5.6 eV and 8.2 at 6.8 eV. It is already over 1 at 0.3 eV, the lowest energy that is looked at, so no onset is given. But it falls under 1 higher up. Counting only energies below 5 eV, it stays there longest from 0.59 eV, and that stretch ends at 0.89 eV. It is over 1 at the plasmon, so no clear window, in which it would stay under 1, opens there.", "Between 0.5 and 5 eV, a small sphere of it in water absorbs with its most prominent peak at 0.96 eV, where its cross-section for each volume is 41 μm² per μm³ and ε is −3.6 + 2.1i for the polarisation that absorbs most. The sphere's plasmon needs ε₁ near −3.5 and a small ε₂.", "From 6.59 eV to 6.92 eV, ε₁ is negative for one polarisation and positive for another. But to count as hyperbolic it has to be larger in size than ε₂ in both, and no such range is 0.05 eV wide. Within that stretch it comes nearest at 6.78 eV, where ε is −1.1 + 8.2i along b and 1.2 + 8.2i at 38° from a."]}, "run_times": {"this_property": ["r²SCAN+rVV10 single point with independent-particle optics (12 atoms, 200 k-points, 100-point k-mesh for the optics, 247 bands, k·p interpolation between the k-points): 2.2 min on 16 vCPUs (AMD EPYC)."]}}